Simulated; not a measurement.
{"formula": "Sr4Mo3O10", "space_group": "Immm", "property": "relaxed structure and formation energy", "method": {"name": "r²SCAN+U (U = 2.7 eV on Mo)", "program": "our DFT code", "known_error": "On oxides and halides with a U in our tests, it missed measured formation enthalpies by 0.03 eV per atom and volumes by 1% on average. Its competing phases and elements may have used any of our builds. Put on one zero, their energies agreed within 0.13 meV per atom in nine of ten, but about one magnetic run in fifty ended in another state."}, "notes": ["A learned potential took the relaxation's first steps, and DFT finished it. No distortion of lower symmetry was looked for, except any that an order of spins or orbitals brings, so the crystal may be unstable against one.", "The hull is built from a list of measured and predicted phases of these elements, in the same method. Most of those were relaxed by a learned potential and then loosely by DFT, which in a few left the potential's cell as it was.", "The energies of the metals with a U, and of O₂, F₂ and Cl₂, each have a shift that is fitted to measured formation enthalpies.", "The states at the Fermi level are averaged over about 0.1 eV.", "A label such as Sr1 counts that element's sites, in the structure's order.", "The formation energy is relative to fcc Sr (ferromagnetic in r²SCAN, unlike the real metal; the moments lower that metal by about 8 meV per Sr atom), Mo's fitted energy and O₂'s fitted energy.", "In r²SCAN+U, our DFT code puts Mo₂O₃, of which our lists have no measured sample, 0.2 eV per Mo below a mixture of Mo and MoO₂, with the metal at its fitted energy. VASP, whose U acts on other orbitals, puts it 0.1 eV above. So the energy of a reaction in which trivalent Mo changes its valence is unsure by a few tenths of an eV per Mo, which can bear on the energy above the hull. The U also works against Mo–Mo bonds, and removes the pairs of MoO₂'s measured structure.", "r²SCAN+U can choose the wrong magnetic order, or give one to a crystal that really has none.", "With a U, an order of the d orbitals can distort a crystal far more than it really does."], "caution": "Some of these results are doubtful; see the notes after them.", "structure": {"cell": {"a": 3.901, "b": 4.053, "c": 28.985}, "sites": [["Sr", "4i", 0, 0, 0.2955], ["Sr", "4i", 0, 0, 0.4299], ["Mo", "2a", 0, 0, 0], ["Mo", "4i", 0, 0, 0.1411], ["O", "2b", 0, 0.5, 0.5], ["O", "2d", 0.5, 0, 0.5], ["O", "4i", 0, 0, 0.0701], ["O", "4i", 0, 0, 0.2121], ["O", "4j", 0.5, 0, 0.1403], ["O", "4j", 0.5, 0, 0.3598]], "relaxed_in": "r²SCAN+U (U = 2.7 eV on Mo)", "before_relaxation": {"source": "a calculated one from the Alexandria database", "space_group": "I4/mmm", "cell": {"a": 4.074, "c": 29.149}, "sites": [["Sr", "4e", 0, 0, 0.2953], ["Sr", "4e", 0, 0, 0.4306], ["Mo", "2a", 0, 0, 0], ["Mo", "4e", 0, 0, 0.1413], ["O", "4c", 0, 0.5, 0], ["O", "4e", 0, 0, 0.0677], ["O", "4e", 0, 0, 0.213], ["O", "8g", 0, 0.5, 0.1383]]}}, "values": {"formation_energy_eV_per_atom": -2.67, "energy_above_hull_meV_per_atom": 26, "band_gap_eV": 0.0, "states_at_fermi_level_per_eV_per_atom": 0.12, "unenhanced_sommerfeld_coefficient_mJ_per_K2_per_mol_of_atoms": 0.28, "density_g_per_cm3": 5.79, "volume_Å3_per_atom": 13.48, "magnetic_order": "antiferromagnetic", "kind_of_order_is_decided_in_this_method": false, "net_moment_μB_per_formula_unit": 0.0, "dimensions_of_bonding": 3, "is_polar": false, "nearest_neighbours_Å": {"Mo–O": 1.95, "Sr–O": 2.42}, "neighbours": {"Sr1": "9 O at 2.42 to 2.82 Å", "Sr2": "12 O (4 at 2.81, 4 at 2.82 and 4 at 2.87 Å) [SrO₁₂ cuboctahedron]", "Mo1 and Mo2": "6 O at 1.95 to 2.06 Å [MoO₆ octahedron]", "O1, O2, O3, O5 and O6": "2 Mo at 1.95 to 2.06 Å (179 to 180° apart) and 4 Sr at 2.70 to 2.87 Å", "O4": "1 Mo at 2.06 Å and 5 Sr (1 at 2.42 and 4 at 2.82 Å)"}, "shortest_distances_of_other_pairs_Å": {"Sr–Mo": 3.36, "Sr–Sr": 3.86, "Mo–Mo": 3.9}, "lowest_mixture_of_other_formulas": [{"formula": "Sr3Mo2O7", "space_group": "P1", "share_of_atoms": 0.706, "formation_energy_eV_per_atom": -2.714, "structure_is_by_analogy": true}, {"formula": "SrMoO3", "space_group": "P-1", "share_of_atoms": 0.294, "formation_energy_eV_per_atom": -2.637, "structure_is_from": "the Materials Project"}], "energy_above_that_mixture_meV_per_atom": 22}, "notes_on_the_results": {"notes": ["The crystal's relaxation began in space group I4/mmm with 17 atoms in the primitive cell, and didn't keep that symmetry.", "Through its 9 O, Sr1 shares faces with 5 Sr and 4 Mo, edges with 4 Sr, and corners with 8 Sr and 1 Mo. Through its 12 O, Sr2 shares faces with 6 Sr and 8 Mo, and corners with 12 Sr. Through its 6 O, Mo1 shares faces with 8 Sr, and corners with 6 Mo (Mo–O–Mo 180°). Through its 6 O, Mo2 shares faces with 8 Sr, and corners with 1 Sr and 5 Mo (Mo–O–Mo 179 to 180°).", "The crystal lies 26 meV per atom above another structure of this formula, one built by analogy with a form of Sr₄Zr₃O₁₀, in space group Pbca. That structure has a formation energy of −2.695 eV per atom and 13.5 Å³ per atom, and is listed with 68 atoms in its primitive cell. On its own mesh of k-points, that structure's gap is 1.3 eV in r²SCAN+U (a full calculation may find another magnetic order, and a gap that differs by about 1 eV).", "The magnetic order is in doubt, since the runs that ranked the orders may have filled the orbitals differently.", "Occupations of the d shells' natural orbitals, out of 1 for each spin, with U = 2.7 eV on Mo: Mo1, majority 0.97, 0.66 × 2, 0.35, 0.33 and minority 0.32, 0.31, 0.23 × 3; Mo2, majority 0.97, 0.71, 0.66, 0.35, 0.34 and minority 0.32, 0.31, 0.22, 0.21 × 2.", "The electrons with a U may settle in several states, and this is the lowest that a search found in this cell. The orbitals with a U have less symmetry than the starting structure, and the atoms were free to follow.", "The crystal comes out as a metal with its U, which suits insulators: a U favours moments, and an order of charges or orbitals that would open a gap can be missed."]}, "run_times": {"relaxation_and_ground_state": ["The learned potential PET-MAD, first guess at the structure, which DFT may not use (17 atoms): 10 s on 4 vCPUs (Intel Xeon).", "Our DFT code, r²SCAN+U single point, 27 runs: from 9 s (17 atoms, 144 k-points, light settings) to 3.6 min (34 atoms, 36 k-points, spin-polarised) on 4 vCPUs, summing to 22 min.", "Our DFT code, r²SCAN+U single point, 13 runs (spin-polarised): from 8 s (17 atoms, 200 k-points, light settings) to 78 s (34 atoms, 36 k-points) on 16 vCPUs, summing to 7.6 min.", "Our DFT code, r²SCAN+U single point (17 atoms, 42 k-points, spin-polarised): 4 s on one H100 GPU.", "Our DFT code, r²SCAN+U search for the lowest filling of the orbitals, 5 runs (spin-polarised, light settings): from 71 s to 15 min (both of those: 34 atoms, 10 k-points) on 4 vCPUs, summing to 36 min.", "Our DFT code, r²SCAN+U relaxation, 4 runs (spin-polarised): from 4 s (17 atoms, 400 k-points, 4 steps) to 14 s (34 atoms, 100 k-points, 11 steps) on one H100 GPU, summing to 31 s.", "Our DFT code, r²SCAN+U relaxation, 4 runs (spin-polarised): from 42 s (17 atoms, 168 k-points, 11 steps) to 4.9 min (34 atoms, 100 k-points, 24 steps) on 16 vCPUs (AMD EPYC), summing to 10 min.", "Our DFT code, r²SCAN+U single point, 3 runs (34 atoms, spin-polarised): from 29 s (72 k-points, light settings) to 6.2 min (36 k-points) on 16 vCPUs, summing to 12 min.", "Our DFT code, r²SCAN+U single point (34 atoms, 36 k-points, spin-polarised): 3.1 min on 4 vCPUs (Intel Xeon 6975P-C).", "Our DFT code, r²SCAN+U single point with band energies (34 atoms, 225 k-points, bands at 172 k-points, spin-polarised): 92 s on 16 vCPUs (AMD EPYC).", "Together these used 12 vCPU-hours and 35 s of an H100."]}}